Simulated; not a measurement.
{"formula": "CaYAgS3", "space_group": "C2/m", "property": "electronic permittivity and Born charges", "method": {"name": "HSE06 perturbation theory, with the ions held, on the structure from r²SCAN", "program": "dft", "known_error": "In our tests of HSE06 on 19 crystals without moments, the electronic permittivity was typically 2% from the measured one, and at worst 35% too low."}, "notes": ["The indices and the reflectance, at normal incidence, hold well below the gap and above the vibrations, and the polarisability is by Clausius and Mossotti's relation. A single permittivity is a mean over directions, and the single index and the reflectance follow from the mean electronic permittivity. The principal indices are listed lowest first, and the birefringence is their spread.", "Tensors have x along a and y in the plane of a and b, and a Born tensor is that of the atom at its site's listed position, with a row for each direction of the field. An element's sites are numbered in the structure's order.", "The structure's stability wasn't tested in HSE06.", "The remaining notes are on the crystal's structure and ground state.", "r²SCAN puts Cu's and Ag's filled d levels too high, so such a compound's gap is typically 0.6 to 1.1 eV too narrow, and can close."], "caution": "Some of these results are doubtful; see the notes after them.", "structure": {"cell": {"a": 17.176, "b": 3.88, "c": 8.197, "beta": 103.94}, "sites": [["Ag", "4i", 0.0249, 0, 0.7146], ["Ca", "4i", 0.369, 0, 0.9288], ["Y", "4i", 0.3348, 0, 0.4094], ["S", "2a", 0, 0, 0], ["S", "2d", 0, 0.5, 0.5], ["S", "4i", 0.1711, 0, 0.3538], ["S", "4i", 0.1826, 0, 0.8327]], "relaxed_in": "r²SCAN", "starting_structure": "a calculated one from the Open Quantum Materials Database"}, "values": {"electronic_permittivity": 5.87, "refractive_index": 2.42, "principal_refractive_indices": [2.416, 2.417, 2.433], "birefringence": 0.017, "reflectance_below_the_gap": 0.173, "electronic_polarisability_Å3_per_formula_unit": 19.6, "electronic_permittivity_tensor": [[5.85, 0, -0.02], [0, 5.84, 0], [-0.02, 0, 5.92]], "born_charges_e": [{"site": "Ag", "mean": 1.06, "tensor": [[0.96, 0, 0.07], [0, 0.97, 0], [0.03, 0, 1.26]]}, {"site": "Ca", "mean": 2.68, "tensor": [[2.59, 0, 0.25], [0, 2.62, 0], [0.1, 0, 2.82]]}, {"site": "Y", "mean": 3.68, "tensor": [[4.08, 0, -0.38], [0, 4.01, 0], [-0.02, 0, 2.94]]}, {"site": "S1", "mean": -2.24, "tensor": [[-2.44, 0, -0.03], [0, -2.06, 0], [0.02, 0, -2.2]]}, {"site": "S2", "mean": -2.47, "tensor": [[-3.28, 0, -0.59], [0, -2.34, 0], [-0.61, 0, -1.79]]}, {"site": "S3", "mean": -2.53, "tensor": [[-2.48, 0, 0.22], [0, -2.68, 0], [0.06, 0, -2.43]]}, {"site": "S4", "mean": -2.53, "tensor": [[-2.28, 0, 0.16], [0, -2.72, 0], [0.11, 0, -2.59]]}]}, "ground_state": {"method": "r²SCAN", "program": "dft", "energy_above_hull_meV_per_atom": 45, "magnetic_order": "none"}, "notes_on_the_results": {"notes": ["Where the gap without exact exchange is narrow or closed, as it is here, HSE06's electronic permittivity can be far off."]}, "run_times": {"this_property": ["HSE06 single point (12 atoms, 36 k-points): 15 s on 16 vCPUs (Intel Xeon).", "HSE06 DFPT permittivity and Born charges with their ground state (12 atoms, 36 k-points, 128-point k-mesh for the field's response in a reduced basis, 288-point k-mesh for the sum of the electric susceptibility, 12-point k-mesh for the exact exchange in that response): 37 min on 32 vCPUs (Intel Xeon).", "Together these used 20 vCPU-hours."]}}